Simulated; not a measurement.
{"formula": "SiP", "space_group": "C2/m", "property": "electric field gradients and quadrupole couplings", "method": {"name": "r²SCAN+rVV10", "program": "dft", "known_error": "In our tests on 74 crystals, 83 quadrupole couplings of various elements lay typically 10% from the measured ones, and within 25% four times in five, though small ones can be far off."}, "notes": ["The gradients are for atoms at rest. Vzz is the tensor's principal value of largest size. A site's number counts its element's sites in the structure's order.", "The remaining notes are on the crystal's structure and ground state.", "The gap in r²SCAN+rVV10 is typically 20 to 30% too narrow, by our tests."], "values": {"sites": {"Si1": {"Vzz_1e21_V_per_m2": -2.1, "asymmetry": 0.08}, "Si2": {"Vzz_1e21_V_per_m2": -1.96, "asymmetry": 0.02}, "Si3": {"Vzz_1e21_V_per_m2": -1.87, "asymmetry": 0.04}, "P1": {"Vzz_1e21_V_per_m2": -4.76, "asymmetry": 0.22, "Vzz_axis": "along a"}, "P2": {"Vzz_1e21_V_per_m2": -5.08, "asymmetry": 0.03, "Vzz_axis": "at 61° to its shortest bond (to Si)"}, "P3": {"Vzz_1e21_V_per_m2": -4.46, "asymmetry": 0.13, "Vzz_axis": "at 52° to its shortest bond (to Si)"}}}, "structure": {"cell": {"a": 15.845, "b": 3.523, "c": 9.346, "beta": 107.67}, "sites": [["Si", "4i", 0.0686, 0, 0.0941], ["Si", "4i", 0.2597, 0, 0.7059], ["Si", "4i", 0.3676, 0, 0.5818], ["P", "4i", 0.0427, 0, 0.3226], ["P", "4i", 0.3342, 0, 0.3289], ["P", "4i", 0.3501, 0, 0.9458]], "relaxed_in": "r²SCAN+rVV10", "starting_structure": "a calculated one from the Alexandria database"}, "ground_state": {"method": "r²SCAN+rVV10", "program": "dft", "energy_above_hull_meV_per_atom": 0, "magnetic_order": "none"}, "notes_on_the_results": {"notes": ["By Löwdin's projections, P1's p orbital along the axis of Vzz holds 1.41 electrons, and the two across it 1.11 each on average; P2's p orbital along the axis of Vzz holds 1.41 electrons, and the two across it 1.09 each on average; P3's p orbital along the axis of Vzz holds 1.39 electrons, and the two across it 1.10 each on average. These counts move charge from anions to cations, so they compare only between sites with like neighbours, and to about 0.03 electron. In our tests such counts followed large changes of a gradient, but not always those of about 10%."]}, "run_times": {"this_property": ["r²SCAN+rVV10 single point with electric field gradients (12 atoms, 180 k-points): 6 s on 16 vCPUs (AMD EPYC).", "r²SCAN+rVV10 single point (12 atoms, 180 k-points): 11 s on 16 vCPUs (AMD EPYC).", "Together these used 4.5 vCPU-minutes."]}}